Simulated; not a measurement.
{"formula": "Bi2Mg4O9", "space_group": "P-3c1", "property": "point defect", "of": {"defect": "F on O's site", "site": ["O", "6f", 0.2966, 0, 0.25]}, "method": {"name": "HSE06 supercell at one k-point, with the atoms held where r²SCAN left them after a search in PBEsol, and corrected for its size", "program": "VASP 6.6.1, with our DFT code for the band gap and the permittivities, and pydefect 0.10.1 for the correction", "known_error": "Twenty donors' levels were 0.13 eV from measured ones on average, but the eight deeper than 0.1 eV were 0.3 off and the worst 1.2."}, "notes": ["Charges from +1 to −1 were calculated, in a supercell of 120 atoms whose images lie 10.6 Å apart. There, at one mean-value k-point, away from Γ, VASP relaxed twelve defect structures with PBEsol, and then, with r²SCAN, the best at each charge that the defect held. A relaxation stops, often at its first step in the second functional, once it is predicted to gain under 4 meV more in the first or 8 meV in the second, and that gain is counted. One that runs out of steps may have up to 50 meV left. The size correction (after Kumagai and Oba) uses a static permittivity of 9.8 to 13.7 by axis. Of two sites it is on the one that is lowest at a charge of +1, by 0.02 eV in PBEsol. Its other charges were started only there, and on another site its levels may differ.", "Only the nearest neighbours are listed, so longer bonds may be left out.", "In such a compound of Bi, HSE06's gap may be too wide as well as too narrow, and the levels' depths err with it.", "The remaining notes are on the crystal's structure and ground state.", "The gap in r²SCAN is typically 20 to 30% too narrow, by our tests."], "caution": "Some of these results are doubtful; see the notes after them.", "values": {"host_band_gap_eV": 2.85, "stable_charges": [1, 0], "further_charges_may_be_stable": true, "transition_levels": [{"charges": "+1/0", "above_valence_band_eV": null, "below_conduction_band_eV": null}]}, "structure": {"cell": {"a": 5.287, "c": 14.23}, "sites": [["Bi", "4c", 0, 0, 0.1406], ["Mg", "4d", "1/3", "2/3", 0.0166], ["Mg", "4d", "1/3", "2/3", 0.3124], ["O", "6f", 0.2966, 0, 0.25], ["O", "12g", 0.0298, 0.3704, 0.9163]], "relaxed_in": "r²SCAN", "starting_structure": "a calculated one from the Alexandria database"}, "ground_state": {"method": "r²SCAN", "program": "our DFT code", "energy_above_hull_meV_per_atom": 0, "magnetic_order": "none"}, "notes_on_the_results": {"notes": ["VASP then ran HSE06 on three of the defect's structures and on the perfect cell, with the atoms held. Those are the states that were stable in r²SCAN or might become so, and the hybrid hasn't tested any other charge. The valence-band top is the perfect cell's highest level, moved by r²SCAN's step from its k-point to the true top, and the gap of 2.8 eV is HSE06's by our DFT code. These values leave out spin–orbit coupling, which widens the ground state's gap by 0.04 eV.", "A carrier that is widely spread in r²SCAN isn't shown to be localised in the hybrid. In so small a cell its exchange with itself and the size correction then make its level too deep, so that isn't settled.", "As the Fermi level rises through the gap, the defect's charge goes from +1 to 0. (+1/0) isn't settled, and came out 2.71 eV above the valence-band top and 0.13 eV below the conduction-band bottom. No negative state was found to be stable in the gap (though the crossing (0/−1) lies only 0.43 eV inside the conduction band).", "Counting from the valence-band top, the study from r²SCAN's energies, in the same gap, has (+1/0) not settled.", "At a charge of +1, it has 2 Mg at 2.06 Å and 2 Bi at 2.46 Å, where O had 2 Mg at 2.07 Å and 2 Bi at 2.21 Å. At a charge of 0, with one unpaired electron and 70% of the atoms' spin on six O and one Bi, it has 2 Mg at 2.04 Å and 2 Bi at 2.50 Å, where O had 2 Mg at 2.07 Å and 2 Bi at 2.21 Å.", "At a charge of 0 the structure wasn't relaxed in the hybrid, and may spread the electron too far in so polar a crystal, so its level may be deeper.", "At a charge of −1 the extra electrons spread widely from each of the search's usual starting structures that settled in PBEsol, whose conduction band lies too low. So four distorted starting structures were relaxed again at a k-point where that band lies 0.50 eV higher. None gave a settled structure with those electrons localised in the gap. A DX centre isn't ruled out."]}, "run_times": {"this_property": ["Our DFT code, HSE06 single point with band energies (30 atoms, 36 k-points, bands at 1 k-point): 78 s on 16 vCPUs (AMD EPYC).", "Our DFT code, r²SCAN single point with band energies (30 atoms, 72 k-points, bands at 4 k-points): 20 s on 4 vCPUs (AMD EPYC).", "Our DFT code, r²SCAN DFPT Γ-point phonons, permittivity and Born charges with their ground state (30 atoms, 50 k-points, further k-points of its own for the field's response): 2.0 min on 16 vCPUs (AMD EPYC).", "pydefect, finite-size charge corrections, 17 runs: 2 to 4 s each on 4 vCPUs (AMD EPYC), summing to 43 s.", "Its runs, timed or not, include those on the perfect crystal, and the semilocal search for the defect's structures."]}}